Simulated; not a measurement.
{"formula": "ZrOs2", "space_group": "P6_3/mmc", "property": "surface energy and work function", "of": {"face": "(1 0 -1 0)", "termination": "Zr2Os, with 2 Os at 0.74 Å beneath it as cut"}, "method": {"name": "r²SCAN on a slab", "program": "dft", "known_error": "In our r²SCAN tests, work functions were 0.2 eV too low on average and up to 0.7 (37 faces of 16 crystals), and five elements' mean surface energies within 21% of measurement; compounds' are untested."}, "notes": ["The surface stress is rough: in our test on one face of a metal, it went from 0.8 to 1.9 N/m with the mesh and the thickness.", "The cut breaks 35.9 Zr–Os (3.04 to 3.08 Å), 9.0 Os–Os (2.51 Å) and 9.0 Zr–Zr (3.21 Å) bonds per nm², for the two new faces together.", "The slab is bare and stoichiometric. A learned potential (PET-OMat) chose its cut and starting positions, from which r²SCAN relaxed it. A reconstruction may have been missed, and no other thickness was tried.", "The values leave out spin–orbit coupling."], "caution": "The crystal's structure or ground state is in some doubt; see the notes after the results.", "structure": {"cell": {"a": 5.197, "c": 8.585}, "sites": [["Zr", "4f", "1/3", "2/3", 0.0672], ["Os", "2a", 0, 0, 0], ["Os", "6h", 0.8277, 0.6554, 0.25]], "relaxed_in": "r²SCAN", "starting_structure": "a measured one from the Crystallography Open Database", "slab": {"atoms": 36, "thickness_A": 13.5, "surface_cell": {"a": 5.2, "b": 8.58, "gamma": 90.0}}}, "values": {"surface_energy_J_per_m2": 2.93, "work_function_eV": 3.94, "tensile_surface_stress_averaged_over_directions_N_per_m": 3.4, "outer_atoms_move_out_from_slab_middle_A": {"Zr": -0.1, "Os": -0.04}}, "ground_state": {"method": "r²SCAN", "program": "dft", "energy_above_hull_meV_per_atom": 0, "magnetic_order": "none"}, "notes_on_the_results": {"notes": ["The remaining notes are on the crystal's structure and ground state.", "Learned potentials relaxed some other structures of this formula and put them higher, and DFT didn't calculate them, so one may still be lower."]}, "run_times": {"this_property": ["The learned potential PET-OMat, first guess at the structure, which DFT may not use (12 atoms): 9 s on 4 vCPUs (AMD EPYC).", "The learned potential PET-OMat, screening and relaxations of candidate slabs, 3 runs (at most 112 atoms): from 49 s (1 face) to 3.1 min (12 faces) on 16 vCPUs (AMD EPYC), summing to 5.2 min.", "r²SCAN relaxation in a fixed cell (48 atoms, 21 k-points, cell with vacuum, 6 steps): 3.2 min on 16 vCPUs (AMD EPYC).", "r²SCAN relaxation in a fixed cell, 2 runs (cell with vacuum): 72 s (24 atoms, 49 k-points, 7 steps) and 2.0 min (36 atoms, 35 k-points, 6 steps) on 4 vCPUs (Intel Xeon 6975P-C).", "r²SCAN single point, 6 runs: from 19 s (12 atoms, 968 k-points) to 2.9 min (36 atoms, 77 k-points, cell with vacuum) on 4 vCPUs, summing to 12 min.", "r²SCAN relaxation in a fixed cell, 2 runs (48 atoms, 28 k-points, cell with vacuum, 7 steps): 90 s to 2.5 min each on 16 vCPUs.", "r²SCAN single point, 3 runs: from 39 s (24 atoms, 528 k-points) to 99 s (48 atoms, 66 k-points, cell with vacuum) on 16 vCPUs (AMD EPYC), summing to 3.5 min.", "Together these used 5.3 vCPU-hours.", "These runs were for 5 cuts of its faces together."]}}